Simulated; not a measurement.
{"formula": "ZrGeF6", "space_group": "Fm-3m", "property": "band gap", "method": {"name": "HSE06, without phonons or spin–orbit coupling, but for the values that name the coupling", "program": "dft"}, "caution": "The crystal's structure or ground state is in some doubt; see the notes after the results.", "structure": {"cell": {"a": 8.504}, "sites": [["Zr", "4a", 0, 0, 0], ["Ge", "4b", 0.5, 0.5, 0.5], ["F", "24e", 0.2371, 0, 0]], "relaxed_in": "r²SCAN", "starting_structure": "a calculated one from the Alexandria database"}, "values": {"band_gap_eV": 5.87, "gap_type": "direct", "valence_top_at": "L", "conduction_bottom_at": "L", "least_direct_gap_eV": 5.87, "band_gap_with_spin_orbit_eV": 5.84}, "ground_state": {"method": "r²SCAN", "program": "dft", "energy_above_hull_meV_per_atom": 119, "band_gap_eV": 4.85, "magnetic_order": "none"}, "notes_on_the_results": {"notes": ["The gap with spin–orbit coupling is HSE06's, less the 0.03 eV that the coupling takes from the gap in r²SCAN on this structure.", "The remaining notes are on the crystal's structure and ground state.", "Another structure of this formula, one built by analogy with a form of ZrSnF₆, in space group P2/c, lies 106 meV per atom below the crystal."], "on_the_method": {"known_error": "In our tests on ten ionic halides to which it gave 4 to 6 eV, HSE06 was 1.1 to 2.6 eV narrower than the measured band gap."}}, "run_times": {"this_property": ["HSE06 single point with band energies (8 atoms, 3×3×3 k-mesh, bands at 3 k-points): 9 s on 16 vCPUs (AMD EPYC).", "r²SCAN+SOC single point with band energies (8 atoms, 4×4×4 k-mesh, with a search for the band edges over many further k-points): 5 s on 16 vCPUs (AMD EPYC).", "Together these used 3.7 vCPU-minutes.", "Of these, the runs added for a study of the band edges with spin–orbit coupling (methods run: r²SCAN+SOC) used 80 vCPU-seconds.", "A calculation may also rest on runs that weren't added for it."]}}